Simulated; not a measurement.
{"material": "amorphous Sn₅₉Al₂₇In₁₄ oxide", "family": "amorphous oxide semiconductors", "design": {"base": "Sn", "second": "Al", "second_percent": 27, "third": "In", "third_percent": 14, "fourth": null, "fourth_percent": 0}, "nominal_atomic_percent": {"Al": 9.66, "In": 5.01, "O": 64.22, "Sn": 21.11}, "method": "One cell of this glass, which learned potentials quenched from the melt and DFT then relaxed. One cell's values scatter about the glass's. Springs kept the hot anions from pairing. So fast a quench leaves more disorder than a real glass has, and the composition may really crystallise or unmix. VASP then calculated the cells in r²SCAN+rVV10 at one k-point, without spin. A cell counts as relaxed if no force is over 0.15 eV/Å. A learned potential proposes how the ions follow a strain or a field, and directions in which it slides are pinned. That can leave one cell's modulus a fifth too high. The moduli are Voigt's averages, an upper bound. Neighbours are counted within 1.32 times the cation's usual distance to its three nearest anions, and their means are over the cations. The mean bond length averages each kind of bond's median. The formation energy is from the elements' crystals and molecules, whose runs had their own cutoff and k-meshes, with no correction. The electrons' responses are plain r²SCAN's. ε∞ is from our DFT code, by perturbation theory on a 3×3×3 mesh, with the cells as VASP had relaxed them. The ions' part of κ is VASP's, with Born charges from a finite field at one k-point. The spectrum is VASP's, of independent electrons on a 3×3×3 mesh, with the empty bands raised by HSE06's shift. Tauc's line is fitted where α is 30,000 to 200,000 per cm, and no gap is given where it ends well below the cells' lowest transitions. The index is at 633 nm, from our DFT code's ε∞, with that spectrum's dispersion.", "check_against_measurements": {"summary": "Against measurements on dense films and bulk glasses of oxides and oxynitrides, this method's mean error, and its root-mean-square error in a change, were: density 1% low and 5% (45 cases); Young's modulus 18% low and 21% (29 cases); index 1% high and 3% (34 cases); dielectric constant κ 3% low and 37% (76 cases); Tauc gap 13% low and 23% (31 cases, and 1 with no value). Over amorphous materials of all sorts, they were 1% high and 2% for 50 bond lengths, and 1% high and 13% for 53 coordination numbers. No formation energy or thermal conductivity was compared. Those cases had ε∞ from VASP's finite field at one k-point, so the index and κ with our DFT code's ε∞ haven't been compared with measurements.", "properties": {"density": {"bar": "met", "least_change_taken_as_resolved": "12%"}, "Young's modulus": {"bar": "missed, with an error in a change of 21% (23% among films), against a bar of 11% and 64% for predicting no change", "least_change_taken_as_resolved": "26%"}, "refractive index": {"bar": "missed, with an error in a change of 4.1% among films, against a bar of 3.5% and 19% for predicting no change", "least_change_taken_as_resolved": "7%"}, "dielectric constant κ": {"bar": "missed, with an error in a change of 37% (45% among films), against a bar of 15% and 90% for predicting no change", "least_change_taken_as_resolved": "57%"}, "mean bond length": {"bar": "missed, with an error in a change of 2.7% among films, against a bar of 2% and 22% for predicting no change", "least_change_taken_as_resolved": "4%"}, "mean coordination number": {"bar": "missed, with an error in a change of 13% (15% among films), against a bar of 10% and 69% for predicting no change", "least_change_taken_as_resolved": "17%"}}}, "atoms_in_the_cell": {"Al": 11, "In": 5, "O": 66, "Sn": 21}, "density_g_per_cm3": 5.818, "youngs_modulus_gpa": 146.12, "mean_coordination": 5.405, "mean_bond_length_angstrom": 2.012, "formation_energy_ev_per_atom": -2.156, "static_dielectric_constant": 11.811, "refractive_index": 1.999, "bulk_modulus_gpa": 122.049, "shear_modulus_gpa": 56.18, "electronic_dielectric_constant": 3.853, "hse06_gap_between_levels_at_gamma_ev": 2.913, "failures": [], "structure_from_the_learned_potential": {"cubic_cell_side_angstrom": 10.813, "positions_angstrom": {"Al": [[9.338, 4.074, 7.419], [6.246, 7.699, 7.108], [4.901, 7.277, 4.709], [3.474, 1.946, 1.106], [10.181, 8.416, 5.158], [0.73, 5.927, 8.915], [4.861, 1.897, 8.759], [3.37, 4.292, 9.376], [8.817, 10.452, 2.916], [8.547, 9.914, 7.173], [9.299, 1.814, 5.085]], "In": [[9.329, 2.588, 1.484], [10.038, 6.767, 1.106], [0.963, 10.724, 1.382], [4.027, 4.631, 2.752], [2.72, 5.387, 6.172]], "O": [[0.444, 3.69, 3.484], [5.483, 5.154, 1.379], [8.88, 10.714, 8.695], [6.794, 6.074, 7.792], [1.729, 6.693, 7.673], [4.196, 0.586, 2.227], [2.346, 5.752, 2.017], [2.745, 2.874, 2.685], [0.18, 1.297, 5.538], [2.765, 0.653, 5.475], [5.246, 2.278, 0.817], [9.874, 9.77, 1.672], [5.341, 2.287, 7.027], [1.021, 8.885, 4.759], [6.574, 10.187, 7.193], [9.66, 3.791, 5.7], [10.711, 6.858, 3.061], [1.17, 6.122, 5.052], [1.517, 4.353, 8.871], [6.106, 5.009, 5.482], [9.324, 6.873, 5.353], [3.641, 5.991, 4.306], [0.943, 6.502, 10.574], [0.491, 2.118, 1.186], [10.202, 9.396, 6.63], [4.437, 7.215, 6.511], [7.231, 9.2, 10.534], [9.432, 1.252, 3.375], [7.251, 5.97, 10.567], [4.581, 7.942, 1.057], [5.234, 3.11, 3.573], [10.226, 4.653, 1.174], [2.57, 0.723, 0.215], [10.172, 2.736, 8.234], [5.352, 8.255, 8.598], [4.306, 0.185, 9.003], [1.195, 0.704, 7.984], [7.387, 3.075, 2.149], [8.125, 7.522, 1.936], [8.262, 3.436, 10.432], [3.56, 6.093, 9.772], [6.48, 7.976, 5.367], [0.479, 10.048, 10.261], [9.814, 5.593, 8.302], [1.709, 0.364, 3.242], [2.962, 3.633, 0.334], [2.475, 9.388, 7.514], [5.463, 0.38, 4.445], [8.471, 0.598, 6.143], [7.959, 8.258, 7.684], [3.988, 4.75, 7.608], [7.75, 3.404, 7.743], [8.928, 1.0, 0.135], [8.395, 5.304, 3.536], [1.915, 3.368, 5.994], [5.985, 6.825, 3.273], [8.877, 9.163, 4.176], [2.883, 8.657, 9.904], [9.502, 7.81, 10.153], [3.184, 2.509, 8.766], [5.324, 3.688, 9.368], [6.529, 1.252, 9.261], [7.527, 2.375, 4.871], [1.887, 8.47, 1.862], [3.69, 8.542, 4.112], [7.22, 10.732, 2.325]], "Sn": [[8.25, 6.772, 9.003], [7.829, 7.357, 3.972], [6.016, 1.401, 2.571], [1.259, 3.958, 1.457], [5.927, 4.302, 7.351], [6.294, 7.101, 1.18], [9.249, 9.841, 10.532], [1.576, 2.142, 4.317], [3.58, 10.503, 3.881], [10.292, 5.258, 4.378], [2.774, 7.227, 0.491], [1.897, 7.388, 3.567], [6.467, 1.009, 6.016], [6.453, 3.868, 0.244], [1.396, 2.65, 7.824], [6.948, 4.043, 3.995], [8.478, 1.866, 9.177], [1.19, 10.353, 6.282], [6.055, 10.045, 9.2], [2.297, 10.478, 9.347], [3.417, 7.65, 8.235]]}}, "structure_relaxed_by_dft": {"cubic_cell_side_angstrom": 10.805, "positions_angstrom": {"Al": [[9.33, 4.071, 7.413], [6.24, 7.699, 7.097], [4.9, 7.282, 4.701], [3.474, 1.944, 1.1], [10.171, 8.409, 5.173], [0.726, 5.926, 8.908], [4.851, 1.899, 8.746], [3.369, 4.29, 9.37], [8.817, 10.442, 2.923], [8.54, 9.91, 7.169], [9.297, 1.821, 5.086]], "In": [[9.322, 2.587, 1.487], [10.029, 6.762, 1.104], [0.965, 10.706, 1.385], [4.02, 4.63, 2.758], [2.719, 5.376, 6.161]], "O": [[0.447, 3.689, 3.474], [5.48, 5.153, 1.385], [8.86, 10.704, 8.696], [6.789, 6.072, 7.78], [1.725, 6.691, 7.666], [4.2, 0.576, 2.217], [2.341, 5.748, 2.014], [2.746, 2.87, 2.677], [0.185, 1.29, 5.531], [2.776, 0.657, 5.472], [5.247, 2.271, 0.814], [9.867, 9.751, 1.678], [5.334, 2.289, 7.019], [1.023, 8.861, 4.767], [6.565, 10.182, 7.185], [9.663, 3.779, 5.695], [10.703, 6.848, 3.055], [1.169, 6.102, 5.047], [1.511, 4.349, 8.86], [6.093, 5.005, 5.474], [9.322, 6.862, 5.357], [3.637, 6.0, 4.301], [0.938, 6.49, 10.571], [0.492, 2.112, 1.171], [10.199, 9.396, 6.638], [4.45, 7.218, 6.502], [7.22, 9.175, 10.525], [9.428, 1.255, 3.375], [7.236, 5.968, 10.553], [4.575, 7.942, 1.07], [5.219, 3.098, 3.577], [10.205, 4.646, 1.173], [2.575, 0.712, 0.222], [10.162, 2.73, 8.228], [5.351, 8.249, 8.594], [4.299, 0.188, 9.005], [1.195, 0.702, 7.978], [7.379, 3.076, 2.145], [8.12, 7.52, 1.939], [8.252, 3.436, 10.417], [3.556, 6.089, 9.766], [6.484, 7.978, 5.358], [0.471, 10.044, 10.243], [9.806, 5.584, 8.298], [1.708, 0.357, 3.248], [2.96, 3.628, 0.325], [2.494, 9.383, 7.497], [5.464, 0.378, 4.444], [8.469, 0.609, 6.149], [7.953, 8.257, 7.679], [3.982, 4.757, 7.603], [7.739, 3.405, 7.732], [8.904, 0.997, 0.146], [8.39, 5.3, 3.538], [1.924, 3.356, 5.983], [5.982, 6.808, 3.273], [8.877, 9.159, 4.183], [2.872, 8.648, 9.895], [9.497, 7.806, 10.142], [3.174, 2.505, 8.755], [5.307, 3.687, 9.362], [6.521, 1.256, 9.249], [7.525, 2.389, 4.869], [1.884, 8.468, 1.863], [3.689, 8.539, 4.103], [7.213, 10.709, 2.333]], "Sn": [[8.24, 6.772, 8.995], [7.83, 7.351, 3.97], [6.016, 1.398, 2.568], [1.254, 3.957, 1.442], [5.918, 4.303, 7.343], [6.292, 7.102, 1.182], [9.24, 9.832, 10.531], [1.577, 2.14, 4.306], [3.585, 10.498, 3.876], [10.283, 5.251, 4.369], [2.772, 7.224, 0.492], [1.893, 7.378, 3.565], [6.467, 1.015, 6.011], [6.445, 3.868, 0.242], [1.394, 2.644, 7.813], [6.931, 4.048, 3.981], [8.471, 1.863, 9.17], [1.2, 10.342, 6.276], [6.05, 10.038, 9.192], [2.292, 10.469, 9.343], [3.417, 7.645, 8.223]]}}, "run_times": ["r²SCAN response to a field in our DFT code, 4 runs (98 to 103 atoms): 25 to 35 s each on one H100."]}